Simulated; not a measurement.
{"formula": "Sr2MgAu2", "space_group": "C2/m", "property": "orbital make-up of the electronic states", "method": {"name": "r²SCAN, with Löwdin's projections of the states", "program": "our DFT code", "known_error": "In our tests on 61 crystals, our DFT code and VASP agreed within 0.05 eV on a centre and 1 point on a share nine times in ten, but another choice of orbitals often changes a share by 10 to 60% of itself, and typically moves a centre by 0.1 eV, or by 0.3 for an early metal's d and 0.7 for a metal's p."}, "notes": ["Our DFT code projects the states on free atoms' orbitals, made orthogonal by Löwdin's method, and our own script averages over energy, so counts and shares are approximate.", "A shell's centre is the mean energy of the middle 80% of its filled states, over all its element's atoms, and its marks are the means around their 10% and 90% points. Its count includes its share of the bonds, so a formally empty shell has one too.", "Energies are from the Fermi level, and states are counted down to −12 eV. A shell may have gaps between its marks, so its centre is a mean and needn't be a level. Weight in a distant band can pull a mark far out, and the centre too.", "Densities of states are of both spins, and are converged to about 5%, except beside narrow peaks and in dips. Those at the Fermi level are averaged over about 0.1 eV, so beside a steep edge they take in its tail.", "The empty d shell of Sr is projected on for the shares, and not for the counts.", "The d shell of Sr is wide enough to take in part of the neighbours' states, so its weight at the Fermi level can be too high.", "These states are calculated without spin–orbit coupling, which would split Au 5d."], "caution": "Some of these results are doubtful; see the notes after them.", "structure": {"cell": {"a": 12.762, "b": 4.444, "c": 11.483, "beta": 119.93}, "sites": [["Sr", "4i", 0.013, 0, 0.1755], ["Sr", "4i", 0.1783, 0, 0.6079], ["Mg", "4i", 0.279, 0, 0.1199], ["Au", "4i", 0.365, 0, 0.9363], ["Au", "4i", 0.4963, 0, 0.6259]], "relaxed_in": "r²SCAN", "starting_structure": "a calculated one from the Alexandria database"}, "values": {"filled_shells": {"Au 5d": {"electrons_per_atom": 9.9, "centre_eV": -4.83, "lower_mark_eV": -5.4, "upper_mark_eV": -4.2}}, "states_at_the_fermi_level_per_eV_per_atom": 0.51, "mean_states_per_eV_per_atom_in_ranges_from_the_fermi_level": {"−1.5 to 0 eV": 0.38, "−0.3 to 0 eV": 0.46, "0 to 0.3 eV": 0.67, "0 to 1.5 eV": 0.75}, "shares_at_the_fermi_level_percent": {"Sr 4d": 49, "Au 5d": 3, "the rest": 47}, "states_at_the_fermi_level_per_eV_per_atom_of_its_element": {"Sr 4d": 0.63, "Au 5d": 0.04}}, "ground_state": {"method": "r²SCAN", "program": "our DFT code", "energy_above_hull_meV_per_atom": 23, "magnetic_order": "none"}, "notes_on_the_results": {"notes": ["Within 1.5 eV of the Fermi level the density of states, per eV and atom and averaged over about 0.1 eV, is highest (0.85) at +1.05 eV. Within 1.5 eV of the Fermi level it is lowest (0.19) at −0.75 eV.", "The rest of the states lies in shells that aren't named, such as most elements' outer s, or in no orbital, as between the atoms. At the Fermi level it is so large that the named shells are a poor description. Most metals' empty p shells aren't projected on, so their neighbours' counts and shares take in part of that weight."]}, "run_times": {"this_property": ["Our DFT code, r²SCAN single point with density of states, 2 runs (10 atoms, 9×9×9 k-mesh, 16×16×16 k-mesh for the density of states): 2.0 to 2.1 min each on 16 vCPUs (AMD EPYC).", "Of these, the runs added for the analysis of the shells (methods run: r²SCAN) used 33 vCPU-minutes.", "Of these, the runs added for the analysis of the Fermi level (methods run: r²SCAN) used 34 vCPU-minutes.", "A calculation may also rest on runs that weren't added for it."]}}